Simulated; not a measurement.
{"formula": "TiPt2Cu", "space_group": "I4/mmm", "property": "relaxed structure and formation energy", "method": {"name": "r²SCAN", "program": "our DFT code", "known_error": "On alloys and other crystals with few anions or none in our tests, it missed measured formation enthalpies by 0.05 eV per atom and volumes by 1.5% on average. Its competing phases and elements may have used one too. Put on one zero, their energies agreed within 0.13 meV per atom in nine of ten, but about one magnetic run in fifty ended in another state."}, "notes": ["A learned potential took the relaxation's first steps, and DFT finished it. No distortion of lower symmetry was looked for, except any that an order of spins or orbitals brings, so the crystal may be unstable against one.", "The values with spin–orbit coupling rest on a further run, with no atom moved. All the others leave it out. In our tests on six compounds, our DFT code and VASP differed by 0.01 eV per atom on average in the coupling's effect on the formation energy.", "The hull is built from a list of measured and predicted phases of these elements, in the same method. Most of those were relaxed by a learned potential and then loosely by DFT, which in a few left the potential's cell as it was.", "In our tests the cohesive energies of 22 transition metals missed by 0.4 eV per atom on average, and a compound carries its elements' errors in proportion.", "The states at the Fermi level are averaged over about 0.1 eV.", "The formation energy is relative to ω-Ti (lower in r²SCAN than its usual form), fcc Pt and fcc Cu."], "caution": "Some of these results are doubtful; see the notes after them.", "values": {"formation_energy_eV_per_atom": -0.822, "energy_above_hull_meV_per_atom": 0, "cohesive_energy_eV_per_atom": 5.81, "band_gap_eV": 0.0, "states_at_fermi_level_per_eV_per_atom": 0.43, "unenhanced_sommerfeld_coefficient_mJ_per_K2_per_mol_of_atoms": 1.01, "density_g_per_cm3": 14.63, "volume_Å3_per_atom": 14.23, "magnetic_order": "none", "formation_energy_with_spin_orbit_eV_per_atom": -0.806, "band_gap_with_spin_orbit_eV": 0.0, "states_at_fermi_level_with_spin_orbit_per_eV_per_atom": 0.44, "dimensions_of_bonding": 3, "is_polar": false, "nearest_neighbours_Å": {"Pt–Cu": 2.7, "Ti–Pt": 2.7}, "neighbours": {"Ti": "8 Pt at 2.70 Å and 4 Cu at 2.77 Å [cuboctahedron]", "Pt": "4 Ti at 2.70 Å, 4 Cu at 2.70 Å and 4 Pt at 2.77 Å [cuboctahedron]", "Cu": "8 Pt at 2.70 Å and 4 Ti at 2.77 Å [cuboctahedron]"}, "shortest_distances_of_other_pairs_Å": {"Ti–Ti": 3.92, "Cu–Cu": 3.92}, "lowest_mixture_of_other_formulas": [{"formula": "Ti3Pt5", "space_group": "Ibam", "share_of_atoms": 0.5, "formation_energy_eV_per_atom": -1.021, "structure_is_from": "the Materials Project"}, {"formula": "TiPt3Cu2", "space_group": "Cmmm", "share_of_atoms": 0.375, "formation_energy_eV_per_atom": -0.618, "structure_is_from": "Alexandria"}, {"formula": "Cu", "share_of_atoms": 0.125}], "energy_above_that_mixture_meV_per_atom": -80}, "structure": {"cell": {"a": 3.921, "c": 7.404}, "sites": [["Ti", "2a", 0, 0, 0], ["Pt", "4d", 0, 0.5, 0.25], ["Cu", "2b", 0, 0, 0.5]], "relaxed_in": "r²SCAN", "before_relaxation": {"source": "a calculated one from the Alexandria database", "space_group": "I4/mmm", "cell": {"a": 3.94, "c": 7.518}, "sites": [["Ti", "2a", 0, 0, 0], ["Pt", "4d", 0, 0.5, 0.25], ["Cu", "2b", 0, 0, 0.5]]}}, "notes_on_the_results": {"notes": ["Learned potentials relaxed some other structures of this formula and put them higher, and DFT didn't calculate them, so one may still be lower. The nearest is in space group Pmmn, and is estimated to lie about 25 meV per atom higher.", "The relaxed crystal is itself among the listed phases, one from Alexandria.", "No lower state came from starting with parallel or opposed spins."]}, "run_times": {"relaxation_and_ground_state": ["The learned potential PET-MAD, first guess at the structure, which DFT may not use (4 atoms): 11 s on 4 vCPUs (Intel Xeon).", "Our DFT code, r²SCAN single point, 8 runs: from 3 s (4 atoms, 600 k-points, light settings) to 49 s (8 atoms, 300 k-points, spin-polarised, light settings) on 4 vCPUs, summing to 1.8 min.", "Our DFT code, r²SCAN relaxation, 2 runs (4 atoms): 10 s (800 k-points, 5 steps) and 19 s (3,888 k-points, 6 steps) on 4 vCPUs.", "Our DFT code, r²SCAN single point with band energies (4 atoms, 800 k-points, bands at 301 k-points): 3 s on one H100 GPU.", "Our DFT code, r²SCAN single point with density of states (4 atoms, 15×15×15 k-mesh): 13 s on 4 vCPUs (Intel Xeon Platinum 8375C).", "Our DFT code, r²SCAN+SOC single point with density of states (4 atoms, 15×15×15 k-mesh): 3 s on one H100 GPU.", "Together these used 11 vCPU-minutes and 6 s of an H100."]}}